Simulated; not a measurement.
{"formula": "Ca2NiSn6", "space_group": "Amm2", "property": "orbital make-up of the electronic states", "method": {"name": "r²SCAN, with Löwdin's projections of the states", "program": "our DFT code", "known_error": "In our tests on 61 crystals, our DFT code and VASP agreed within 0.05 eV on a centre and 1 point on a share nine times in ten, but another choice of orbitals often changes a share by 10 to 60% of itself, and typically moves a centre by 0.1 eV, or by 0.3 for an early metal's d and 0.7 for a metal's p."}, "notes": ["Our DFT code projects the states on free atoms' orbitals, made orthogonal by Löwdin's method, and our own script averages over energy, so counts and shares are approximate.", "A shell's centre is the mean energy of the middle 80% of its filled states, over all its element's atoms, and its marks are the means around their 10% and 90% points. Its count includes its share of the bonds, so a formally empty shell has one too.", "Energies are from the Fermi level, and states are counted down to −12 eV, or −17 for Sn 5s and Sn 5p. A shell may have gaps between its marks, so its centre is a mean and needn't be a level. Weight in a distant band can pull a mark far out, and the centre too.", "Densities of states are of both spins, and are converged to about 5%, except beside narrow peaks and in dips. Those at the Fermi level are averaged over about 0.1 eV, so beside a steep edge they take in its tail.", "The rest of the states lies in shells that aren't named, such as most elements' outer s, or in no orbital, as between the atoms. Most metals' empty p shells aren't projected on, so their neighbours' counts and shares take in part of that weight.", "The empty d shell of Ca is projected on for the shares, and not for the counts.", "The d shell of Ca is wide enough to take in part of the neighbours' states, so its weight at the Fermi level can be too high.", "These states are calculated without spin–orbit coupling, which would split Sn 5p.", "The remaining notes are on the crystal's structure and ground state.", "r²SCAN puts grey tin, the reference for Sn, about 0.1 eV per atom too far below white tin, the metal (against the real difference in Mehl et al., arXiv:2010.07168). So a metal's formation energy can be about 0.1 eV too high for each Sn atom, as our fit to measured intermetallics also finds, with a wide scatter. That changes its energy above the hull only where elemental Sn is a competing phase."], "values": {"filled_shells": {"Ni 3d": {"electrons_per_atom": 9.0, "centre_eV": -1.84, "lower_mark_eV": -3.0, "upper_mark_eV": -0.8}, "Sn 5s": {"electrons_per_atom": 1.5, "centre_eV": -7.18, "lower_mark_eV": -9.6, "upper_mark_eV": -3.0}, "Sn 5p": {"electrons_per_atom": 2.9, "centre_eV": -2.58, "lower_mark_eV": -7.0, "upper_mark_eV": -0.5}}, "states_at_the_fermi_level_per_eV_per_atom": 0.41, "mean_states_per_eV_per_atom_in_ranges_from_the_fermi_level": {"−1.5 to 0 eV": 0.7, "−0.3 to 0 eV": 0.46, "0 to 0.3 eV": 0.37, "0 to 1.5 eV": 0.32}, "shares_at_the_fermi_level_percent": {"Sn 5p": 60, "Ca 3d": 18, "Ni 3d": 12, "Sn 5s": 6, "the rest": 4}, "states_at_the_fermi_level_per_eV_per_atom_of_its_element": {"Ca 3d": 0.34, "Ni 3d": 0.44, "Sn 5s": 0.037, "Sn 5p": 0.37}}, "structure": {"cell": {"a": 4.456, "b": 4.415, "c": 23.9}, "sites": [["Ca", "2a", 0, 0, 0], ["Ca", "2a", 0, 0, 0.3387], ["Ni", "2b", 0.5, 0, 0.5576], ["Sn", "2a", 0, 0, 0.6097], ["Sn", "2a", 0, 0, 0.7307], ["Sn", "2b", 0.5, 0, 0.1102], ["Sn", "2b", 0.5, 0, 0.2319], ["Sn", "2b", 0.5, 0, 0.454], ["Sn", "2b", 0.5, 0, 0.8785]], "relaxed_in": "r²SCAN", "starting_structure": "a calculated one from the Alexandria database"}, "ground_state": {"method": "r²SCAN", "program": "our DFT code", "energy_above_hull_meV_per_atom": 42, "magnetic_order": "none"}, "notes_on_the_results": {"notes": ["Within 1.5 eV of the Fermi level the density of states, per eV and atom and averaged over about 0.1 eV, is highest (1.03) at −1.45 eV. Within 1.5 eV of the Fermi level it is lowest (0.23) at +0.80 eV."]}, "run_times": {"this_property": ["Our DFT code, r²SCAN single point with density of states, 2 runs (9 atoms, 8×8×8 k-mesh, 15×15×15 k-mesh for the density of states): 92 to 98 s each on 16 vCPUs (AMD EPYC).", "Of these, the runs added for the analysis of the shells (methods run: r²SCAN) used 26 vCPU-minutes.", "Of these, the runs added for the analysis of the Fermi level (methods run: r²SCAN) used 25 vCPU-minutes.", "A calculation may also rest on runs that weren't added for it."]}}